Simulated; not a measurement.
{"material": "C2/m NbTe₂(20-1) on C2/m Hf₂Te(100)", "family": "joints between two conductors", "design": {"substrate": "Hf2Te", "film": "NbTe2", "fit": 1}, "method": "One abrupt interface between two stoichiometric slabs in vacuum, at 0 K, with the film strained to the substrate. Indices are on the axes of each space group's standard setting. Each crystal was relaxed beforehand in r²SCAN+rVV10 in VASP. The learned potential PET-MAD ranked its faces and endings, and with D3 chose the arrangement, and but for magnetic metals and some other magnets set the film's thinning and inner displacements and each slab's far face, which DFT holds as they are. r²SCAN+rVV10 in our DFT code (PAW, 480 eV, dipole correction) relaxed up to 6 Å on each side of the interface, and the same atoms of each slab alone, for up to three pairs of endings. The values are those of the pair with the highest work of separation less the cost of its two cuts, which is the potential's less what the bare slabs gain in DFT.", "check_against_measurements": {"summary": "The works were compared with published values for 30 pairs. The 6 pairs of solid elements, whose values rest on estimated surface energies, were 0.27 J/m² off (root mean square), but the 24 of a metal on a carbide, nitride or boride, mostly measured as liquid drops and then raised by 28% (the median by which the solid metals' calculated surface energies exceed their liquids' measured surface tensions), were 1.3 J/m² too high on average, and their differences hardly beat predicting none (1.15 against 1.26 J/m²). The work functions of 41 faces, nearly all of elements, were 0.31 eV off, and 0.11 eV too low on average. Works between other compounds, and the distance, are unchecked. About a fifth of the library was added after this comparison: most of its magnets, ordered alloys and semimetals, every crystal of over 24 atoms, and those with Pr, Nd or a noble gas.", "properties": {"work of separation": {"bar": "missed, with an error in a change of 1.18 J/m², against a bar of 0.45 and 1.44 for predicting no change", "least_change_taken_as_resolved": "1.45 J/m²"}, "contact potential": {"bar": "missed, with an error in a change of 0.41 eV, against a bar of 0.30 and 0.82 for predicting no change", "least_change_taken_as_resolved": "0.45 eV"}}}, "warnings": ["Nothing tests how far the two crystals would react in time, or whether this interface could be grown. Other faces, endings or oxygen contents can give very different values."], "substrate": {"formula": "Hf2Te", "space_group": "C2/m", "lattice_lengths_A": [15.157, 3.735, 10.036], "face": "(100)", "cells_in_the_ending": 1, "outer_planes_before_relaxing": "Hf₂Te, Te at 0.8 Å, Hf at 2.1 Å, Hf₂ at 2.5 Å", "on_the_relaxed_bare_face": "each element's outermost atom lies at a depth of 0.0 Å for Te and 0.3 Å for Hf", "bare_work_function_eV": 4.08}, "film": {"formula": "NbTe2", "space_group": "C2/m", "lattice_lengths_A": [14.805, 3.678, 9.427], "face": "(20-1)", "cells_in_the_ending": 1, "outer_planes_before_relaxing": "Te₂, Te at 0.6 Å, Nb₃ at 2.0 Å", "on_the_relaxed_bare_face": "each element's outermost atom lies at a depth of 0.0 Å for Te and 1.9 Å for Nb", "note": "The lattice lengths are the unstrained crystal's, and the bare levels the strained film's.", "bare_work_function_eV": 5.0}, "fit": "2 cells of NbTe₂(20-1) on 2 of Hf₂Te(100), with [010] along [010], in 75.0 Å² and 84 atoms; the film is strained by +3.1% and +1.5% in the plane and −1.5% along its normal", "values": {"work_of_separation_J_per_m2": 1.09, "shortest_distance_across_A": 2.83, "contact_potential_eV": 0.91}, "standard_errors": {}, "definitions": {"work_of_separation_J_per_m2": "The energy to part the interface into two relaxed slabs, with the film still strained.", "shortest_distance_across_A": "The shortest distance between an atom of the substrate and one of the film.", "contact_potential_eV": "The film's work function less the substrate's, on the bare faces that join."}, "search": ["the learned potential PET-MAD, with D3's dispersion, relaxed 32 placings, and has a work of separation of 1.26 J/m² for this one", "Hf₂Te ends, before relaxing and in one cell of its face, in Hf₂Te, Te at 0.8 Å, Hf at 2.1 Å, Hf₂ at 2.5 Å", "NbTe₂ ends, before relaxing and in one cell of its face, in Te₂, Te at 0.6 Å, Nb₃ at 2.0 Å"], "other_endings": [], "bonding": "shortest distance across 2.83 Å (Te–Hf, the film's atom first); contacts within 1.17 times their covalent radii and 0.7 Å of both atoms' shortest: Te–Hf 8.0 per nm² at 2.83–3.63 Å", "structure": {"cell_A": [[3.735, 0.0, 0.0], [0.0, 20.071, 0.0], [0.0, 0.0, 40.32]], "symbols": "Te Hf Hf Te Hf Hf Hf Hf Te Hf Hf Te Te Hf Hf Te Hf Hf Hf Hf Te Hf Hf Te Te Hf Hf Te Hf Hf Hf Hf Te Hf Hf Te Te Hf Hf Te Hf Hf Hf Hf Te Hf Hf Te Te Te Te Nb Nb Nb Te Te Te Te Te Te Nb Nb Nb Te Te Te Te Te Te Nb Nb Nb Te Te Te Te Te Te Nb Nb Nb Te Te Te", "substrate_atoms": 48, "positions_from_the_learned_potential_A": [[1.87, 2.02, 7.37], [3.73, 4.26, 7.5], [1.87, 6.56, 7.74], [3.73, 8.78, 8.14], [3.73, 1.33, 9.48], [1.87, 3.9, 9.87], [3.73, 6.23, 10.01], [1.87, 8.8, 10.37], [1.87, 1.37, 11.71], [3.73, 3.51, 12.37], [1.87, 5.85, 12.39], [3.73, 8.12, 12.48], [0.0, 2.03, 14.97], [1.87, 4.29, 15.06], [0.0, 6.64, 15.08], [1.87, 8.77, 15.74], [1.87, 1.39, 17.07], [0.0, 3.91, 17.5], [1.87, 6.24, 17.72], [0.0, 8.83, 17.91], [0.0, 1.39, 19.27], [1.87, 3.57, 19.92], [0.0, 6.05, 20.57], [1.87, 8.23, 19.97], [1.87, 12.05, 7.37], [3.73, 14.3, 7.5], [1.87, 16.59, 7.74], [3.73, 18.82, 8.14], [3.73, 11.36, 9.48], [1.87, 13.94, 9.87], [3.73, 16.27, 10.01], [1.87, 18.83, 10.37], [1.87, 11.4, 11.71], [3.73, 13.54, 12.37], [1.87, 15.89, 12.39], [3.73, 18.15, 12.48], [0.0, 12.07, 14.97], [1.87, 14.33, 15.06], [0.0, 16.68, 15.08], [1.87, 18.84, 15.76], [1.87, 11.38, 17.03], [0.0, 13.98, 17.41], [1.87, 16.28, 17.57], [0.0, 18.87, 17.95], [0.0, 11.44, 19.24], [1.87, 13.6, 19.69], [0.01, 15.93, 20.1], [1.87, 18.13, 19.96], [1.87, 11.25, 32.95], [0.01, 8.07, 32.91], [1.87, 4.61, 32.41], [0.0, 11.97, 31.05], [1.87, 9.1, 31.03], [0.0, 6.22, 30.96], [0.0, 3.55, 29.63], [0.0, 10.09, 29.14], [1.87, 6.96, 29.09], [1.87, 4.52, 26.35], [1.87, 11.45, 26.33], [0.0, 7.85, 25.81], [0.01, 5.17, 24.45], [1.87, 2.54, 24.32], [1.87, 9.54, 24.48], [1.87, 6.83, 23.0], [0.0, 3.57, 22.25], [0.0, 10.27, 22.63], [0.0, 1.21, 32.95], [1.87, 18.1, 32.91], [0.0, 14.65, 32.41], [1.87, 1.94, 31.05], [0.01, 19.13, 31.03], [1.87, 16.26, 30.96], [1.87, 13.59, 29.63], [1.87, 0.06, 29.14], [0.0, 17.0, 29.09], [0.0, 14.59, 26.41], [0.0, 1.47, 26.19], [1.87, 18.0, 25.8], [1.87, 15.28, 24.53], [0.0, 12.5, 24.46], [3.73, 19.61, 24.34], [0.0, 16.87, 23.01], [1.87, 13.49, 22.52], [1.86, 0.3, 22.49]], "relaxed_positions_A": [[1.87, 2.02, 7.37], [3.73, 4.26, 7.5], [1.87, 6.56, 7.74], [3.73, 8.78, 8.14], [3.73, 1.33, 9.48], [1.87, 3.9, 9.87], [3.73, 6.23, 10.01], [1.87, 8.8, 10.37], [1.87, 1.37, 11.71], [3.73, 3.51, 12.37], [1.87, 5.85, 12.39], [3.73, 8.12, 12.48], [0.0, 2.03, 14.97], [1.87, 4.29, 15.06], [0.0, 6.64, 15.08], [1.87, 8.77, 15.69], [1.87, 1.29, 17.07], [0.0, 3.84, 17.6], [1.87, 6.15, 17.56], [0.0, 8.78, 17.89], [-0.0, 1.23, 19.26], [1.87, 3.27, 20.1], [0.0, 5.73, 20.09], [1.87, 8.02, 19.93], [1.87, 12.05, 7.37], [3.73, 14.3, 7.5], [1.87, 16.59, 7.74], [3.73, 18.82, 8.14], [3.73, 11.36, 9.48], [1.87, 13.94, 9.87], [3.73, 16.27, 10.01], [1.87, 18.83, 10.37], [1.87, 11.4, 11.71], [3.73, 13.54, 12.37], [1.87, 15.89, 12.39], [3.73, 18.15, 12.48], [0.0, 12.07, 14.97], [1.87, 14.33, 15.06], [0.0, 16.68, 15.08], [1.87, 18.81, 15.71], [1.87, 11.31, 17.04], [0.0, 13.94, 17.49], [1.87, 16.22, 17.52], [-0.0, 18.8, 17.92], [0.0, 11.29, 19.26], [1.87, 13.41, 19.74], [-0.0, 15.77, 20.05], [1.87, 18.01, 19.95], [1.87, 11.5, 32.97], [0.0, 8.32, 32.93], [1.87, 4.87, 32.43], [-0.0, 12.23, 31.07], [1.87, 9.35, 31.05], [-0.0, 6.48, 30.98], [-0.0, 3.8, 29.65], [0.0, 10.35, 29.16], [1.86, 7.22, 29.11], [1.87, 4.56, 26.43], [1.87, 11.59, 26.43], [-0.0, 8.01, 26.0], [-0.0, 5.36, 24.58], [1.87, 2.62, 24.3], [1.87, 9.65, 24.57], [1.87, 7.0, 23.22], [-0.0, 3.77, 22.35], [-0.0, 10.37, 22.71], [-0.0, 1.47, 32.97], [1.87, 18.36, 32.93], [-0.0, 14.9, 32.43], [1.86, 2.19, 31.07], [0.0, 19.39, 31.05], [1.86, 16.51, 30.98], [1.87, 13.84, 29.65], [1.87, 0.31, 29.16], [-0.0, 17.25, 29.11], [-0.0, 14.72, 26.44], [-0.0, 1.52, 26.15], [1.87, 18.13, 25.75], [1.87, 15.4, 24.54], [-0.0, 12.58, 24.54], [3.73, 19.72, 24.23], [-0.0, 16.91, 22.94], [1.87, 13.56, 22.56], [1.87, 0.46, 22.39]], "largest_force_eV_per_A": 0.049}, "run_times": ["structure search with the learned potential PET-MAD and D3 (84 atoms): 185 s on 16 vCPUs (AMD EPYC).", "r²SCAN+rVV10 relaxation of a slab in our DFT code, 3 runs (36 to 84 atoms): 45 to 955 s each on 16 vCPUs (AMD EPYC, Intel Xeon).", "r²SCAN+rVV10 single point of a slab in our DFT code, 3 runs (36 to 84 atoms): 48 to 272 s each on 16 vCPUs (AMD EPYC, Intel Xeon)."]}